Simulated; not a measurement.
{"formula": "YbB6", "space_group": "Pm-3m", "property": "relaxed structure and ground state", "method": {"name": "PBE", "program": "dft", "in_general": "The crystal is relaxed with density functional theory in a plane-wave PAW code, using PBE, a GGA functional, with spin. DFT starts from a learned potential's guess (PET-MAD or PET-OMat) where that lies near the starting structure, and from the starting structure too where the guess goes far. A few collinear magnetic orders are tried wherever a moment survives, and the relaxation keeps the starting symmetry unless such an order lowers it. All this is at 0 K, for perfectly ordered crystals, without zero-point energy, spin–orbit coupling, a Hubbard U or long-range dispersion forces."}, "notes": ["Yb's 4f electrons are in the valence. Functionals often place such levels poorly, and we haven't tested PBE on them."], "structure": {"cell": {"a": 4.123}, "sites": [["Yb", "1a", 0, 0, 0], ["B", "6f", 0.2005, 0.5, 0.5]], "relaxed_in": "PBE", "starting_structure": "a calculated one from the Materials Project", "before_relaxation": {"space_group": "Pm-3m", "cell": {"a": 4.128}, "sites": [["Yb", "1a", 0, 0, 0], ["B", "6f", 0.2014, 0.5, 0.5]]}}, "values": {"volume_Å3_per_atom": 10.02, "density_g_per_cm3": 5.64, "formation_energy_eV_per_atom": -0.407, "band_gap_eV": 0.0, "magnetic_order": "none"}, "notes_on_the_results": {"notes": ["Relaxed YbB₆: space group Pm-3m, 7 atoms in the primitive cell, 10.02 Å³ per atom, 5.64 g/cm³", "Neighbours: Yb has 24 B at 3.03 Å. B has 5 B (1 at 1.65 and 4 at 1.75 Å) and 4 Yb at 3.03 Å.", "Formation energy: −0.407 eV per atom, from fcc Yb (space group Fm-3m) and α-rhombohedral B (space group R-3m).", "Magnetism: no moments survive from a start with parallel spins.", "Band gap (PBE): none, as the valence and conduction bands overlap, by at least 0.03 eV. The density of states at the Fermi level, averaged over about 0.1 eV, is 0.26 per eV per atom."]}, "run_times": {"this_calculation": ["PBE single point, 5 runs (7 atoms): from 1 s (864 k-points) to 2 s (500 k-points, spin-polarised, light settings) on 4 vCPUs, summing to 8 s.", "PBE relaxation (7 atoms, 256 k-points, 4 steps): 2 s on 4 vCPUs (AMD EPYC).", "PBE single point with band energies, 4 runs (7 atoms, 686 k-points): from 1 s (bands at 38 k-points) to 5 s (bands at 388 k-points) on 4 vCPUs (AMD EPYC), summing to 10 s.", "Together these used 80 vCPU-seconds."]}}